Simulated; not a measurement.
{"material": "Pt on GaP(110)", "family": "semiconductors under one contact", "design": {"semiconductor": "GaP", "face": "(110)", "contact": "Pt"}, "name": "Pt on GaP(110)", "semiconductor": "GaP", "semiconductor_face": "(110)", "contact": "Pt", "contact_structure": "fcc", "contact_space_group": "Fm-3m", "spin": "none, so any magnetic order is left out", "terminating_element": null, "segregated_element": null, "method": "Periodic cells of alternating semiconductor and contact, each with two interfaces and its own orientation of the contact, which takes the strain. The learned potential PET-MAD chose each cell's endings and arrangement. Our DFT code then relaxed all but the semiconductor's middle in r²SCAN (PAW, 480 eV). A barrier joins r²SCAN's Fermi level to the bulk's HSE06 band edges through the electrostatic potential in that middle, with spin–orbit coupling in the valence edge. It and the interface energy are means of the cell's two interfaces. The interface energy is against the bulk semiconductor and the strained contact, whose strain energy is the learned potential's, at the chemical potentials given, which are in the middle of any range that is left free, and against the pure element for any added atoms. That with no reservoir has each cell at the potentials that favour it least, of those that the two crystals allow. A relaxation has settled once its forces are under 0.12 eV/Å and the next step promises under 0.03 eV, or once they are under 0.35 eV/Å and two steps have gained under 0.03 eV.", "check_against_measurements": {"summary": "The calculated electron barriers were compared with 84 published values, for cleanly laid metals and a few silicides on 16 semiconductors, and their difference between two semiconductors under one contact was 0.42 eV off (root mean square), or 0.38 eV without two partly finished cases. Diamond, SiC, GaN and ZnO were then set aside, as their barriers had been 0.6 to 1.2 eV off in separate checks of changing the contact, and on the other eleven it was 0.30 eV off, against 0.58 eV for predicting none, with barriers that were 0.16 eV too low on average, and nearly 0.4 eV on ZnS, ZnTe and CdTe. The difference between two contacts on one III–V crystal was worse than predicting none, and so was that between two nitrides or other such compounds on Si or Ge. On Ge, counting a later comparison, six of the seven contacts that were calculated under 0.35 eV measure 0.49 to 0.60. The ordered alloys, InAs, GaSb, AlSb, AlP, BP, BAs, BeTe, CdSe, the polar faces of CdS, compound contacts on any of these but Si and Ge, hole barriers, interface energies and the effect of changing the face are unchecked.", "properties": {"electron barrier": {"bar": "missed, with an error in a change of 0.42 eV, against a bar of 0.40 and 1.50 for predicting no change, once two partly finished cases are counted", "least_change_taken_as_resolved": "0.45 eV"}}, "failed": {"a barrier's change between two contacts on one III–V crystal": "an error in a change of 0.22 eV, against a bar of 0.40 and 0.17 for predicting no change", "a barrier's change between two nitrides or other such compounds on Si or Ge": "an error in a change of 0.36 eV, against a bar of 0.40 and 0.26 for predicting no change"}}, "notes": ["every interface is clean and at 0 K; the search lets the outer 3 to 4 Å of each crystal mix, which for a reactive metal can take up most or all of the contact, as that may be only 11 Å thick", "the search is short and can miss the lowest arrangement, and the barriers have no image lowering or band bending", "the k-mesh is shifted to leave out the zone's centre, so states at a band's very edge aren't sampled; a negative barrier means that the Fermi level lies in the band, and its size is rough", "VASP supplied the band edges' small steps from the k-mesh to the true extrema, and the spin–orbit shift"], "caution": "Some of these results are doubtful; see the notes after them.", "electron_barrier_eV": 1.42, "hole_barrier_eV": 0.81, "hse06_band_gap_eV": 2.23, "interface_energy_J_per_m2": -0.85, "interface_energy_with_no_reservoir_J_per_m2": -0.81, "values_are": "means over the cells", "cells_without_a_result": 0, "barrier_standard_error_eV": 0.08, "barrier_standard_error_is": "from the difference between a cell's two interfaces", "chemical_potentials_against_the_elements_eV": {"Ga": -0.53, "P": -0.53, "Pt": 0.0}, "cells": [{"contact_face": "(100)", "contact_strains_percent": [3.7, -2.2], "area_angstrom2": 63.0, "formula": "Ga43P43Pt53", "electron_barrier_eV": 1.55, "hole_barrier_eV": 0.69, "interface_energy_J_per_m2": -0.92, "k_mesh": [6, 2, 1], "largest_force_eV_per_angstrom": 0.1, "relaxation_settled": true, "thickest_mixed_layer_angstrom": 4.4, "contact_atoms": 53, "contact_atoms_over_3.6_angstrom_from_the_semiconductors": 14, "structure_from_the_learned_potential": {"lattice_angstrom": [[0.0, 5.45, 0.0], [-11.561, 0.0, 0.0], [-0.729, -0.138, 40.553]], "species": ["Ga", "Ga", "Pt", "Pt", "Pt", "Pt", "Pt", "Pt", "P", "Ga", "Ga", "Pt", "Pt", "Pt", "Pt", "Pt", "Pt", "P", "P", "Pt", "P", "Pt", "P", "P", "P", "Ga", "Ga", "Ga", "Ga", "Ga", "Ga", "P", "P", "P", "Ga", "P", "Ga", "P", "Ga", "P", "Ga", "P", "Ga", "P", "Ga", "P", "Ga", "P", "Ga", "P", "Ga", "P", "Ga", "P", "Ga", "P", "Ga", "P", "Ga", "P", "Ga", "P", "Ga", "P", "Ga", "P", "Ga", "P", "Ga", "P", "Ga", "P", "Ga", "P", "Ga", "P", "P", "P", "P", "Ga", "Ga", "Ga", "Ga", "Ga", "Ga", "P", "P", "P", "Ga", "P", "P", "Ga", "Ga", "P", "Pt", "Pt", "P", "P", "Pt", "P", "Ga", "Pt", "Pt", "Pt", "Pt", "Ga", "Ga", "Pt", "Pt", "Pt", "Pt", "Pt", "Pt", "Pt", "Pt", "Pt", "Pt", "Pt", "Pt", "Pt", "Pt", "Pt", "Pt", "Pt", "Pt", "Pt", "Pt", "Pt", "Pt", "Pt", "Pt", "Pt", "Pt", "Pt", "Pt", "Pt", "Pt", "Pt", "Pt"], "cartesian_positions_angstrom": [[-1.172, 3.361, -15.609], [-6.943, 5.613, -15.471], [-10.009, 0.614, -15.522], [-1.248, 0.582, -15.435], [-9.974, 3.336, -15.408], [-4.157, 0.366, -15.222], [-4.108, 3.099, -15.148], [-7.099, 2.812, -15.115], [-8.841, 1.881, -13.878], [-2.598, 1.679, -13.589], [-5.538, 1.718, -13.495], [-0.126, 2.32, -13.472], [-8.582, 5.021, -13.467], [-2.482, 4.601, -13.427], [-11.349, 5.088, -13.342], [-5.774, 4.67, -13.224], [-9.47, 2.806, -11.765], [-3.937, 4.317, -11.637], [-7.56, 4.164, -11.568], [-2.114, 2.852, -11.444], [0.001, 3.879, -11.491], [-5.678, 2.826, -11.296], [-9.618, 1.448, -9.816], [-1.916, 1.399, -9.667], [-5.774, 1.375, -9.542], [-11.541, 5.492, -9.652], [-7.709, 5.512, -9.611], [-3.839, 5.52, -9.568], [-9.635, 2.71, -7.785], [-1.903, 2.719, -7.711], [-5.783, 2.751, -7.656], [-11.544, 4.102, -7.72], [-7.724, 4.096, -7.711], [-3.834, 4.079, -7.694], [0.015, 0.001, -5.786], [-1.913, 1.364, -5.772], [-7.722, 0.003, -5.785], [-9.635, 1.381, -5.806], [-3.842, 0.005, -5.784], [-5.783, 1.356, -5.754], [-9.634, 2.725, -3.854], [0.0, 4.088, -3.854], [-5.781, 2.725, -3.854], [-7.708, 4.088, -3.854], [-1.927, 2.725, -3.854], [-3.854, 4.088, -3.854], [-7.708, 0.0, -1.927], [-9.634, 1.362, -1.927], [-3.854, 0.0, -1.927], [-5.781, 1.362, -1.927], [0.0, 0.0, -1.927], [-1.927, 1.362, -1.927], [-5.781, 2.725, 0.0], [-7.708, 4.088, 0.0], [-1.927, 2.725, 0.0], [-3.854, 4.088, 0.0], [-9.634, 2.725, 0.0], [0.0, 4.088, 0.0], [-3.854, 0.0, 1.927], [-5.781, 1.362, 1.927], [0.0, 0.0, 1.927], [-1.927, 1.362, 1.927], [-7.708, 0.0, 1.927], [-9.634, 1.362, 1.927], [-1.927, 2.725, 3.854], [-3.854, 4.088, 3.854], [-9.634, 2.725, 3.854], [0.0, 4.088, 3.854], [-5.781, 2.725, 3.854], [-7.708, 4.088, 3.854], [-0.004, 0.001, 5.782], [-1.931, 1.364, 5.779], [-7.711, -0.002, 5.791], [-9.636, 1.361, 5.777], [-3.857, 0.001, 5.78], [-5.786, 1.362, 5.777], [-3.866, 4.084, 7.694], [-11.562, 4.085, 7.696], [-7.715, 4.091, 7.723], [-9.634, 2.723, 7.71], [-5.794, 2.723, 7.71], [-1.933, 2.726, 7.716], [-3.874, 5.449, 9.624], [-11.559, 5.45, 9.628], [-7.717, 5.428, 9.687], [-1.936, 1.344, 9.625], [-9.632, 1.367, 9.637], [-5.803, 1.366, 9.636], [-1.937, 2.78, 11.504], [-3.856, 4.1, 11.548], [-0.021, 4.108, 11.56], [-9.66, 2.746, 11.568], [-5.782, 2.746, 11.566], [-7.72, 4.135, 11.694], [-3.572, 5.532, 13.319], [-0.304, 5.536, 13.339], [-9.841, 1.177, 13.385], [-5.588, 1.187, 13.389], [-7.717, 5.648, 13.446], [-1.939, 1.731, 13.665], [-7.744, 4.085, 15.302], [-3.618, 1.929, 15.255], [-0.302, 1.92, 15.293], [-9.104, 1.864, 15.381], [-6.387, 1.861, 15.369], [-3.585, 4.471, 15.597], [-0.315, 4.469, 15.623], [-1.962, 0.394, 17.118], [-1.97, 3.12, 17.166], [-7.736, 0.286, 17.291], [-4.915, 0.389, 17.266], [-10.565, 0.387, 17.307], [-4.938, 3.126, 17.314], [-10.545, 3.119, 17.354], [-7.732, 3.024, 17.511], [-6.269, 1.7, 19.377], [-3.413, 1.738, 19.227], [-0.567, 1.736, 19.241], [-9.171, 1.72, 19.396], [-6.272, 4.446, 19.331], [-3.416, 4.473, 19.181], [-0.547, 4.47, 19.194], [-9.172, 4.464, 19.328], [-4.867, 0.344, 21.269], [-2.032, 0.392, 21.179], [-10.631, 0.388, 21.206], [-7.7, 0.327, 21.332], [-4.818, 3.077, 21.287], [-2.026, 3.116, 21.163], [-10.679, 3.118, 21.215], [-7.69, 3.063, 21.343], [-3.433, 4.439, 23.247], [-0.558, 4.495, 23.092], [-9.159, 4.448, 23.256], [-6.295, 4.309, 23.342], [-3.477, 1.725, 23.266], [-0.608, 1.78, 23.121], [-9.168, 1.726, 23.197], [-6.284, 1.61, 23.367]]}, "structure_relaxed_in_r2scan": {"lattice_angstrom": [[0.0, 5.45, 0.0], [-11.561, 0.0, 0.0], [-0.719, -0.171, 40.545]], "species": ["Ga", "Ga", "Pt", "Pt", "Pt", "Pt", "Pt", "Pt", "P", "Ga", "Ga", "Pt", "Pt", "Pt", "Pt", "Pt", "Pt", "P", "P", "Pt", "P", "Pt", "P", "P", "P", "Ga", "Ga", "Ga", "Ga", "Ga", "Ga", "P", "P", "P", "Ga", "P", "Ga", "P", "Ga", "P", "Ga", "P", "Ga", "P", "Ga", "P", "Ga", "P", "Ga", "P", "Ga", "P", "Ga", "P", "Ga", "P", "Ga", "P", "Ga", "P", "Ga", "P", "Ga", "P", "Ga", "P", "Ga", "P", "Ga", "P", "Ga", "P", "Ga", "P", "Ga", "P", "P", "P", "P", "Ga", "Ga", "Ga", "Ga", "Ga", "Ga", "P", "P", "P", "Ga", "P", "P", "Ga", "Ga", "P", "Pt", "Pt", "P", "P", "Pt", "P", "Ga", "Pt", "Pt", "Pt", "Pt", "Ga", "Ga", "Pt", "Pt", "Pt", "Pt", "Pt", "Pt", "Pt", "Pt", "Pt", "Pt", "Pt", "Pt", "Pt", "Pt", "Pt", "Pt", "Pt", "Pt", "Pt", "Pt", "Pt", "Pt", "Pt", "Pt", "Pt", "Pt", "Pt", "Pt", "Pt", "Pt", "Pt", "Pt"], "cartesian_positions_angstrom": [[-1.156, 3.356, -15.604], [-6.958, 5.645, -15.463], [-10.034, 0.667, -15.506], [-1.262, 0.568, -15.452], [-9.958, 3.379, -15.413], [-4.166, 0.381, -15.183], [-4.123, 3.107, -15.128], [-7.102, 2.828, -15.137], [-8.844, 1.94, -13.882], [-2.59, 1.698, -13.57], [-5.562, 1.763, -13.477], [-0.09, 2.251, -13.48], [-8.629, 5.079, -13.458], [-2.462, 4.613, -13.432], [-11.352, 5.019, -13.346], [-5.821, 4.708, -13.216], [-9.46, 2.813, -11.729], [-3.953, 4.292, -11.688], [-7.57, 4.201, -11.591], [-2.098, 2.863, -11.416], [0.018, 3.822, -11.485], [-5.714, 2.853, -11.249], [-9.616, 1.434, -9.808], [-1.923, 1.371, -9.665], [-5.775, 1.352, -9.536], [-11.538, 5.476, -9.64], [-7.713, 5.502, -9.603], [-3.841, 5.484, -9.594], [-9.637, 2.699, -7.776], [-1.904, 2.707, -7.712], [-5.783, 2.744, -7.653], [-11.544, 4.093, -7.721], [-7.725, 4.087, -7.716], [-3.834, 4.066, -7.709], [0.013, -0.005, -5.781], [-1.913, 1.358, -5.777], [-7.723, -0.003, -5.784], [-9.636, 1.372, -5.806], [-3.841, -0.003, -5.788], [-5.783, 1.348, -5.759], [-9.634, 2.725, -3.854], [0.0, 4.088, -3.854], [-5.781, 2.725, -3.854], [-7.708, 4.088, -3.854], [-1.927, 2.725, -3.854], [-3.854, 4.088, -3.854], [-7.708, 0.0, -1.927], [-9.634, 1.362, -1.927], [-3.854, 0.0, -1.927], [-5.781, 1.362, -1.927], [0.0, 0.0, -1.927], [-1.927, 1.362, -1.927], [-5.781, 2.725, 0.0], [-7.708, 4.088, 0.0], [-1.927, 2.725, 0.0], [-3.854, 4.088, 0.0], [-9.634, 2.725, 0.0], [0.0, 4.088, 0.0], [-3.854, 0.0, 1.927], [-5.781, 1.362, 1.927], [0.0, 0.0, 1.927], [-1.927, 1.362, 1.927], [-7.708, 0.0, 1.927], [-9.634, 1.362, 1.927], [-1.927, 2.725, 3.854], [-3.854, 4.088, 3.854], [-9.634, 2.725, 3.854], [0.0, 4.088, 3.854], [-5.781, 2.725, 3.854], [-7.708, 4.088, 3.854], [-0.002, -0.002, 5.782], [-1.928, 1.362, 5.788], [-7.709, -0.007, 5.789], [-9.634, 1.358, 5.781], [-3.855, -0.002, 5.78], [-5.785, 1.358, 5.781], [-3.861, 4.076, 7.699], [-11.555, 4.076, 7.704], [-7.709, 4.085, 7.726], [-9.628, 2.715, 7.709], [-5.79, 2.715, 7.71], [-1.927, 2.718, 7.725], [-3.866, 5.442, 9.617], [-11.547, 5.438, 9.627], [-7.709, 5.427, 9.677], [-1.924, 1.329, 9.644], [-9.624, 1.365, 9.647], [-5.793, 1.364, 9.647], [-1.921, 2.746, 11.526], [-3.832, 4.083, 11.541], [-0.015, 4.092, 11.566], [-9.645, 2.745, 11.57], [-5.768, 2.749, 11.569], [-7.707, 4.128, 11.683], [-3.578, 5.553, 13.288], [-0.27, 5.562, 13.322], [-9.822, 1.183, 13.395], [-5.562, 1.219, 13.414], [-7.696, 5.688, 13.385], [-1.934, 1.728, 13.722], [-7.736, 4.097, 15.259], [-3.671, 1.97, 15.226], [-0.272, 1.954, 15.304], [-9.102, 1.922, 15.376], [-6.432, 1.89, 15.368], [-3.588, 4.496, 15.597], [-0.316, 4.492, 15.635], [-1.968, 0.406, 17.107], [-1.98, 3.124, 17.13], [-7.75, 0.277, 17.259], [-4.954, 0.386, 17.252], [-10.54, 0.392, 17.316], [-4.966, 3.132, 17.319], [-10.526, 3.134, 17.388], [-7.736, 3.031, 17.517], [-6.265, 1.674, 19.372], [-3.414, 1.74, 19.189], [-0.588, 1.747, 19.214], [-9.163, 1.709, 19.405], [-6.27, 4.431, 19.341], [-3.422, 4.475, 19.15], [-0.547, 4.479, 19.185], [-9.162, 4.464, 19.36], [-4.835, 0.344, 21.268], [-2.041, 0.392, 21.157], [-10.662, 0.394, 21.208], [-7.683, 0.316, 21.342], [-4.813, 3.074, 21.288], [-2.045, 3.116, 21.152], [-10.691, 3.12, 21.217], [-7.669, 3.054, 21.34], [-3.449, 4.441, 23.241], [-0.572, 4.497, 23.078], [-9.148, 4.471, 23.253], [-6.274, 4.289, 23.361], [-3.463, 1.738, 23.272], [-0.619, 1.788, 23.106], [-9.188, 1.742, 23.165], [-6.256, 1.585, 23.348]]}}, {"contact_face": "(110)", "contact_strains_percent": [-2.2, -2.2], "area_angstrom2": 63.0, "formula": "Ga42P41Pt54", "electron_barrier_eV": 1.34, "hole_barrier_eV": 0.89, "interface_energy_J_per_m2": -0.92, "k_mesh": [4, 4, 1], "largest_force_eV_per_angstrom": 0.077, "relaxation_settled": true, "thickest_mixed_layer_angstrom": 5.5, "contact_atoms": 54, "contact_atoms_over_3.6_angstrom_from_the_semiconductors": 10, "structure_from_the_learned_potential": {"lattice_angstrom": [[3.854, 5.45, 0.0], [-7.707, 5.45, 0.0], [-3.258, 3.29, 39.383]], "species": ["Pt", "Pt", "Pt", "Pt", "P", "Pt", "Pt", "Pt", "Ga", "Pt", "P", "Ga", "Pt", "Pt", "Ga", "Pt", "Pt", "Pt", "P", "Pt", "Pt", "Pt", "Pt", "Pt", "Pt", "P", "Ga", "P", "Ga", "Ga", "Ga", "Ga", "Ga", "P", "P", "P", "Ga", "P", "Ga", "P", "Ga", "P", "Ga", "P", "Ga", "P", "Ga", "P", "Ga", "P", "Ga", "P", "Ga", "P", "Ga", "P", "Ga", "P", "Ga", "P", "Ga", "P", "Ga", "P", "Ga", "P", "Ga", "P", "Ga", "P", "Ga", "P", "Ga", "P", "Ga", "P", "Ga", "P", "P", "P", "P", "Ga", "Ga", "Ga", "Ga", "P", "Ga", "P", "Ga", "P", "P", "Ga", "P", "P", "Ga", "Pt", "Ga", "Pt", "P", "Pt", "Pt", "Pt", "Pt", "Ga", "Pt", "P", "Pt", "Ga", "Ga", "Pt", "Pt", "Pt", "Pt", "P", "Pt", "Pt", "Pt", "Pt", "Pt", "Pt", "Pt", "Pt", "Pt", "Pt", "Pt", "Pt", "Pt", "Pt", "Pt", "Pt", "Pt", "Pt", "Pt", "Pt", "Pt", "Pt", "Pt"], "cartesian_positions_angstrom": [[-2.398, 6.032, -15.957], [-5.115, 5.251, -15.789], [0.235, 6.863, -15.761], [-1.158, 2.446, -15.667], [1.293, 4.714, -15.614], [-4.019, 10.003, -15.406], [-6.241, 7.975, -15.201], [-3.09, 3.928, -14.319], [-4.015, 7.379, -14.431], [-1.634, 8.035, -14.216], [-1.886, 5.775, -13.611], [-6.047, 4.885, -13.543], [0.225, 4.9, -13.539], [-0.093, 1.259, -13.408], [1.332, 7.156, -13.411], [-5.073, 9.185, -12.914], [-3.87, 5.779, -12.369], [-2.701, 8.381, -11.672], [1.22, 2.446, -11.693], [-0.864, 3.348, -11.541], [-3.748, 3.083, -11.495], [-1.25, 6.043, -11.243], [-6.486, 5.607, -11.224], [2.124, 5.796, -11.152], [-4.786, 7.365, -10.06], [-2.202, 2.251, -10.052], [-4.505, 4.835, -9.876], [-2.477, 7.172, -9.676], [0.312, 4.825, -9.828], [-4.156, 9.819, -9.764], [-5.665, 7.991, -7.811], [-1.971, 2.822, -7.75], [-1.941, 8.188, -7.59], [-3.915, 4.131, -7.687], [0.096, 3.965, -7.686], [-3.87, 9.516, -7.483], [-3.883, 5.466, -5.755], [-1.908, 6.747, -5.755], [-7.712, 5.529, -5.716], [-5.779, 6.814, -5.77], [0.039, 5.42, -5.805], [-1.946, 1.402, -5.838], [-1.927, 8.175, -3.854], [-3.854, 4.088, -3.854], [-5.781, 8.175, -3.854], [-3.854, 9.538, -3.854], [-1.927, 2.725, -3.854], [0.0, 4.088, -3.854], [-3.854, 5.45, -1.927], [-1.927, 6.812, -1.927], [-7.708, 5.45, -1.927], [-5.781, 6.812, -1.927], [0.0, 5.45, -1.927], [-1.927, 1.362, -1.927], [-1.927, 8.175, 0.0], [-3.854, 4.088, 0.0], [-5.781, 8.175, 0.0], [-3.854, 9.538, 0.0], [-1.927, 2.725, 0.0], [0.0, 4.088, 0.0], [-3.854, 5.45, 1.927], [-1.927, 6.812, 1.927], [-7.708, 5.45, 1.927], [-5.781, 6.812, 1.927], [0.0, 5.45, 1.927], [-1.927, 1.362, 1.927], [-1.927, 8.175, 3.854], [-3.854, 4.088, 3.854], [-5.781, 8.175, 3.854], [-3.854, 9.538, 3.854], [-1.927, 2.725, 3.854], [0.0, 4.088, 3.854], [-3.853, 5.445, 5.791], [-1.93, 6.811, 5.777], [-7.716, 5.447, 5.784], [-5.787, 6.8, 5.762], [-0.001, 5.452, 5.778], [-1.928, 1.362, 5.79], [-0.014, 4.096, 7.7], [-3.879, 9.528, 7.714], [-3.833, 4.085, 7.72], [-1.924, 8.21, 7.676], [-5.802, 8.162, 7.678], [-1.922, 2.708, 7.736], [0.025, 5.438, 9.655], [-5.784, 6.731, 9.539], [-3.877, 10.884, 9.66], [-1.964, 6.809, 9.589], [-3.873, 5.33, 9.747], [1.92, 6.814, 9.694], [-1.959, 8.251, 11.262], [-5.763, 8.036, 11.461], [0.067, 4.065, 11.551], [-3.808, 9.419, 11.563], [-1.952, 2.758, 11.629], [-3.998, 4.132, 11.828], [-2.542, 5.741, 12.834], [-0.048, 5.57, 13.302], [-5.787, 6.609, 13.408], [-1.584, 7.855, 13.548], [-3.32, 9.976, 13.774], [-2.676, 2.46, 14.04], [-0.087, 1.832, 14.216], [2.142, 5.26, 14.443], [-4.433, 5.093, 14.464], [-0.835, 3.921, 14.666], [-5.234, 8.153, 15.135], [-3.034, 6.96, 15.423], [-0.672, 8.382, 15.931], [0.278, 5.322, 16.184], [-2.422, 4.371, 16.256], [-0.69, 0.651, 16.632], [-2.965, 9.317, 16.505], [-6.381, 7.184, 16.938], [-4.698, 5.679, 17.305], [2.124, 3.895, 17.685], [-0.526, 3.079, 17.806], [-1.847, 6.754, 17.568], [0.825, 7.535, 17.726], [0.122, 5.311, 19.151], [-3.699, 8.042, 19.064], [-2.495, 4.45, 19.09], [2.718, 6.155, 19.295], [-6.266, 7.079, 19.232], [-1.197, 8.99, 18.998], [-0.49, 3.055, 20.725], [-4.341, 5.764, 20.53], [0.779, 7.59, 20.628], [2.097, 3.924, 20.668], [-3.064, 10.252, 20.548], [-1.788, 6.681, 20.525], [2.693, 6.222, 22.147], [-1.117, 8.973, 21.92], [0.087, 5.419, 22.131], [-6.273, 7.012, 22.108], [-3.657, 7.867, 22.128], [-2.477, 4.429, 22.039]]}, "structure_relaxed_in_r2scan": {"lattice_angstrom": [[3.854, 5.45, 0.0], [-7.707, 5.45, 0.0], [-3.27, 3.269, 39.347]], "species": ["Pt", "Pt", "Pt", "Pt", "P", "Pt", "Pt", "Pt", "Ga", "Pt", "P", "Ga", "Pt", "Pt", "Ga", "Pt", "Pt", "Pt", "P", "Pt", "Pt", "Pt", "Pt", "Pt", "Pt", "P", "Ga", "P", "Ga", "Ga", "Ga", "Ga", "Ga", "P", "P", "P", "Ga", "P", "Ga", "P", "Ga", "P", "Ga", "P", "Ga", "P", "Ga", "P", "Ga", "P", "Ga", "P", "Ga", "P", "Ga", "P", "Ga", "P", "Ga", "P", "Ga", "P", "Ga", "P", "Ga", "P", "Ga", "P", "Ga", "P", "Ga", "P", "Ga", "P", "Ga", "P", "Ga", "P", "P", "P", "P", "Ga", "Ga", "Ga", "Ga", "P", "Ga", "P", "Ga", "P", "P", "Ga", "P", "P", "Ga", "Pt", "Ga", "Pt", "P", "Pt", "Pt", "Pt", "Pt", "Ga", "Pt", "P", "Pt", "Ga", "Ga", "Pt", "Pt", "Pt", "Pt", "P", "Pt", "Pt", "Pt", "Pt", "Pt", "Pt", "Pt", "Pt", "Pt", "Pt", "Pt", "Pt", "Pt", "Pt", "Pt", "Pt", "Pt", "Pt", "Pt", "Pt", "Pt", "Pt", "Pt"], "cartesian_positions_angstrom": [[-2.396, 6.082, -15.96], [-5.17, 5.322, -15.79], [0.224, 6.898, -15.799], [-1.173, 2.455, -15.663], [1.255, 4.699, -15.599], [-4.029, 9.944, -15.403], [-6.273, 7.96, -15.145], [-3.13, 3.97, -14.383], [-4.016, 7.392, -14.478], [-1.639, 8.029, -14.195], [-1.874, 5.748, -13.632], [-6.04, 4.878, -13.538], [0.268, 4.969, -13.501], [-0.103, 1.206, -13.388], [1.352, 7.23, -13.438], [-5.096, 9.104, -12.865], [-3.849, 5.808, -12.403], [-2.717, 8.358, -11.64], [1.173, 2.399, -11.655], [-0.874, 3.34, -11.545], [-3.766, 3.072, -11.53], [-1.309, 6.006, -11.22], [-6.421, 5.574, -11.214], [2.16, 5.737, -11.153], [-4.805, 7.387, -10.06], [-2.21, 2.205, -10.106], [-4.419, 4.86, -9.873], [-2.482, 7.156, -9.651], [0.309, 4.813, -9.85], [-4.122, 9.825, -9.738], [-5.666, 8.012, -7.795], [-1.963, 2.806, -7.767], [-1.94, 8.191, -7.585], [-3.907, 4.119, -7.681], [0.088, 3.97, -7.694], [-3.862, 9.523, -7.466], [-3.871, 5.462, -5.756], [-1.905, 6.754, -5.752], [-7.713, 5.54, -5.701], [-5.77, 6.811, -5.767], [0.038, 5.416, -5.806], [-1.948, 1.403, -5.836], [-1.927, 8.175, -3.854], [-3.854, 4.088, -3.854], [-5.781, 8.175, -3.854], [-3.854, 9.538, -3.854], [-1.927, 2.725, -3.854], [0.0, 4.088, -3.854], [-3.854, 5.45, -1.927], [-1.927, 6.812, -1.927], [-7.708, 5.45, -1.927], [-5.781, 6.812, -1.927], [0.0, 5.45, -1.927], [-1.927, 1.362, -1.927], [-1.927, 8.175, 0.0], [-3.854, 4.088, 0.0], [-5.781, 8.175, 0.0], [-3.854, 9.538, 0.0], [-1.927, 2.725, 0.0], [0.0, 4.088, 0.0], [-3.854, 5.45, 1.927], [-1.927, 6.812, 1.927], [-7.708, 5.45, 1.927], [-5.781, 6.812, 1.927], [0.0, 5.45, 1.927], [-1.927, 1.362, 1.927], [-1.927, 8.175, 3.854], [-3.854, 4.088, 3.854], [-5.781, 8.175, 3.854], [-3.854, 9.538, 3.854], [-1.927, 2.725, 3.854], [0.0, 4.088, 3.854], [-3.85, 5.441, 5.792], [-1.925, 6.811, 5.781], [-7.714, 5.44, 5.788], [-5.783, 6.8, 5.767], [0.002, 5.447, 5.777], [-1.924, 1.36, 5.788], [-0.005, 4.093, 7.703], [-3.868, 9.524, 7.721], [-3.826, 4.081, 7.721], [-1.917, 8.204, 7.684], [-5.792, 8.157, 7.688], [-1.917, 2.702, 7.734], [0.031, 5.431, 9.654], [-5.772, 6.732, 9.558], [-3.857, 10.87, 9.669], [-1.966, 6.792, 9.597], [-3.864, 5.318, 9.741], [1.936, 6.801, 9.688], [-1.965, 8.213, 11.306], [-5.743, 8.017, 11.496], [0.081, 4.038, 11.542], [-3.803, 9.407, 11.578], [-1.931, 2.738, 11.617], [-3.989, 4.083, 11.819], [-2.553, 5.695, 12.858], [-0.041, 5.594, 13.251], [-5.792, 6.575, 13.418], [-1.622, 7.828, 13.595], [-3.319, 9.988, 13.78], [-2.693, 2.473, 14.015], [-0.076, 1.885, 14.216], [2.149, 5.326, 14.44], [-4.426, 5.069, 14.468], [-0.81, 3.962, 14.663], [-5.262, 8.192, 15.103], [-3.094, 6.962, 15.476], [-0.678, 8.37, 15.96], [0.283, 5.334, 16.178], [-2.401, 4.367, 16.222], [-0.678, 0.692, 16.643], [-2.992, 9.334, 16.513], [-6.354, 7.203, 16.925], [-4.707, 5.678, 17.313], [2.142, 3.912, 17.681], [-0.5, 3.108, 17.82], [-1.853, 6.734, 17.594], [0.835, 7.52, 17.731], [0.139, 5.32, 19.178], [-3.698, 8.053, 19.06], [-2.494, 4.453, 19.087], [2.726, 6.173, 19.301], [-6.277, 7.11, 19.22], [-1.189, 8.978, 18.976], [-0.503, 3.083, 20.706], [-4.356, 5.759, 20.516], [0.77, 7.615, 20.604], [2.11, 3.925, 20.654], [-3.037, 10.264, 20.528], [-1.805, 6.707, 20.503], [2.679, 6.262, 22.131], [-1.121, 8.97, 21.934], [0.08, 5.441, 22.083], [-6.29, 7.052, 22.072], [-3.664, 7.891, 22.087], [-2.487, 4.466, 22.002]]}}, {"contact_face": "(110)", "contact_strains_percent": [-2.2, -2.2], "area_angstrom2": 42.0, "formula": "Ga27P26Pt34", "electron_barrier_eV": 1.41, "hole_barrier_eV": 0.82, "interface_energy_J_per_m2": -0.84, "rough_electron_barriers_at_the_semiconductors_upper_and_lower_faces_from_the_field_in_its_middle_eV": [1.15, 1.68], "k_mesh": [4, 4, 1], "largest_force_eV_per_angstrom": 0.112, "relaxation_settled": true, "thickest_mixed_layer_angstrom": 6.6, "contact_atoms": 34, "contact_atoms_over_3.6_angstrom_from_the_semiconductors": 10, "structure_from_the_learned_potential": {"lattice_angstrom": [[3.854, 5.45, 0.0], [-3.854, 5.45, 0.0], [-0.013, -3.652, 37.619]], "species": ["P", "Ga", "Pt", "Pt", "Pt", "Pt", "Ga", "Ga", "Ga", "Pt", "P", "Pt", "Pt", "Pt", "Pt", "Ga", "Pt", "P", "P", "Ga", "Ga", "P", "P", "Ga", "P", "Ga", "P", "Ga", "P", "Ga", "P", "Ga", "P", "Ga", "P", "Ga", "P", "Ga", "P", "Ga", "P", "Ga", "P", "Ga", "P", "Ga", "P", "Ga", "P", "Ga", "P", "P", "P", "Ga", "Ga", "Ga", "Ga", "P", "P", "P", "P", "Ga", "Ga", "Pt", "Pt", "Pt", "Pt", "Pt", "Pt", "Pt", "Pt", "Pt", "Pt", "Pt", "Pt", "Pt", "Pt", "Pt", "Pt", "Pt", "Pt", "Pt", "Pt", "Pt", "Pt", "Pt", "Pt"], "cartesian_positions_angstrom": [[0.009, 6.711, -16.393], [0.008, 9.728, -15.762], [0.011, 4.505, -15.224], [0.006, 1.492, -15.09], [1.585, 8.495, -14.083], [-1.563, 8.496, -14.085], [1.86, 5.8, -14.048], [-1.85, 5.801, -14.058], [0.013, 2.769, -12.852], [0.006, 10.628, -12.686], [0.013, 7.705, -12.517], [-0.003, 5.374, -12.442], [-2.137, 3.327, -11.254], [2.158, 3.321, -11.258], [0.005, 1.673, -10.553], [0.008, 10.173, -9.957], [-0.004, 5.334, -9.838], [1.698, 6.992, -9.709], [-1.69, 6.994, -9.71], [1.941, 8.19, -7.658], [-1.931, 8.193, -7.658], [0.004, 4.141, -7.796], [0.006, 9.539, -7.68], [0.003, 0.031, -5.781], [-1.916, 6.804, -5.759], [0.003, 5.424, -5.82], [1.922, 6.803, -5.758], [1.927, 2.725, -3.854], [0.0, 9.538, -3.854], [-1.927, 2.725, -3.854], [0.0, 4.088, -3.854], [0.0, 0.0, -1.927], [-1.927, 6.812, -1.927], [0.0, 5.45, -1.927], [1.927, 6.812, -1.927], [-1.927, 8.175, 0.0], [0.0, 9.538, 0.0], [-1.927, 2.725, 0.0], [0.0, 4.088, 0.0], [0.0, 0.0, 1.927], [-1.927, 6.812, 1.927], [0.0, 5.45, 1.927], [1.927, 6.812, 1.927], [1.927, 2.725, 3.854], [0.0, 9.538, 3.854], [-1.927, 2.725, 3.854], [0.0, 4.088, 3.854], [-0.021, 0.007, 5.762], [-1.93, 6.794, 5.803], [0.015, 5.457, 5.763], [1.924, 6.836, 5.794], [0.034, 4.074, 7.668], [-0.047, 9.525, 7.666], [1.92, 8.258, 7.696], [-1.933, 8.117, 7.77], [-0.077, 10.935, 9.512], [0.063, 5.482, 9.516], [1.918, 6.935, 9.624], [-1.934, 6.715, 9.736], [-0.8, 9.986, 11.565], [0.791, 4.539, 11.57], [1.919, 7.444, 11.995], [-1.932, 7.106, 12.12], [-0.001, 8.567, 13.103], [-0.018, 3.115, 13.1], [0.019, 5.876, 13.218], [-0.028, 0.424, 13.211], [-1.934, 4.51, 14.694], [1.925, 7.258, 14.72], [1.919, 4.498, 14.747], [-1.939, 7.216, 14.745], [0.004, 8.606, 16.142], [-0.02, 3.154, 16.164], [-0.006, 0.428, 16.205], [-0.009, 5.852, 16.189], [-1.993, 4.51, 17.715], [-1.896, 7.217, 17.643], [1.981, 4.509, 17.697], [1.884, 7.215, 17.645], [-0.006, 0.371, 19.267], [-0.002, 3.11, 18.964], [-0.003, 5.862, 19.137], [-0.006, 8.595, 19.203], [1.875, 7.262, 20.677], [-1.88, 4.529, 20.82], [-1.881, 7.261, 20.675], [1.874, 4.527, 20.815]]}, "structure_relaxed_in_r2scan": {"lattice_angstrom": [[3.854, 5.45, 0.0], [-3.854, 5.45, 0.0], [0.01, -3.601, 37.577]], "species": ["P", "Ga", "Pt", "Pt", "Pt", "Pt", "Ga", "Ga", "Ga", "Pt", "P", "Pt", "Pt", "Pt", "Pt", "Ga", "Pt", "P", "P", "Ga", "Ga", "P", "P", "Ga", "P", "Ga", "P", "Ga", "P", "Ga", "P", "Ga", "P", "Ga", "P", "Ga", "P", "Ga", "P", "Ga", "P", "Ga", "P", "Ga", "P", "Ga", "P", "Ga", "P", "Ga", "P", "P", "P", "Ga", "Ga", "Ga", "Ga", "P", "P", "P", "P", "Ga", "Ga", "Pt", "Pt", "Pt", "Pt", "Pt", "Pt", "Pt", "Pt", "Pt", "Pt", "Pt", "Pt", "Pt", "Pt", "Pt", "Pt", "Pt", "Pt", "Pt", "Pt", "Pt", "Pt", "Pt", "Pt"], "cartesian_positions_angstrom": [[-0.003, 6.642, -16.404], [-0.002, 9.706, -15.784], [0.022, 4.567, -15.217], [0.009, 1.508, -15.034], [1.601, 8.514, -14.086], [-1.574, 8.512, -14.098], [1.888, 5.808, -14.01], [-1.874, 5.8, -14.034], [0.013, 2.892, -12.828], [0.011, 10.565, -12.653], [0.008, 7.769, -12.517], [-0.004, 5.466, -12.439], [-2.114, 3.339, -11.269], [2.133, 3.334, -11.27], [0.004, 1.664, -10.562], [0.007, 10.17, -9.943], [0.006, 5.372, -9.832], [1.715, 6.993, -9.725], [-1.708, 6.992, -9.725], [1.942, 8.181, -7.66], [-1.93, 8.181, -7.661], [0.006, 4.132, -7.816], [0.006, 9.524, -7.668], [0.003, 0.024, -5.77], [-1.913, 6.8, -5.761], [0.003, 5.41, -5.823], [1.919, 6.8, -5.76], [1.927, 2.725, -3.854], [0.0, 9.538, -3.854], [-1.927, 2.725, -3.854], [0.0, 4.088, -3.854], [0.0, 0.0, -1.927], [-1.927, 6.812, -1.927], [0.0, 5.45, -1.927], [1.927, 6.812, -1.927], [-1.927, 8.175, 0.0], [0.0, 9.538, 0.0], [-1.927, 2.725, 0.0], [0.0, 4.088, 0.0], [0.0, 0.0, 1.927], [-1.927, 6.812, 1.927], [0.0, 5.45, 1.927], [1.927, 6.812, 1.927], [1.927, 2.725, 3.854], [0.0, 9.538, 3.854], [-1.927, 2.725, 3.854], [0.0, 4.088, 3.854], [-0.02, 0.003, 5.762], [-1.929, 6.796, 5.807], [0.015, 5.453, 5.761], [1.925, 6.84, 5.798], [0.037, 4.074, 7.67], [-0.046, 9.525, 7.671], [1.922, 8.252, 7.698], [-1.931, 8.109, 7.776], [-0.076, 10.924, 9.526], [0.064, 5.476, 9.522], [1.921, 6.944, 9.634], [-1.934, 6.709, 9.748], [-0.799, 9.984, 11.584], [0.784, 4.535, 11.579], [1.927, 7.45, 12.016], [-1.939, 7.091, 12.134], [0.012, 8.564, 13.123], [-0.026, 3.126, 13.128], [-0.007, 5.864, 13.229], [-0.026, 0.43, 13.23], [-1.939, 4.512, 14.735], [1.912, 7.26, 14.728], [1.929, 4.508, 14.78], [-1.927, 7.222, 14.766], [0.007, 8.597, 16.174], [-0.012, 3.156, 16.156], [-0.006, 0.423, 16.199], [0.006, 5.861, 16.198], [-1.982, 4.511, 17.696], [-1.91, 7.209, 17.62], [1.981, 4.504, 17.667], [1.912, 7.231, 17.625], [-0.003, 0.357, 19.231], [0.015, 3.115, 18.926], [0.014, 5.876, 19.08], [0.001, 8.602, 19.183], [1.88, 7.242, 20.619], [-1.847, 4.496, 20.782], [-1.852, 7.25, 20.607], [1.858, 4.493, 20.803]]}}, {"contact_face": "(111)", "contact_strains_percent": [6.5, -2.2], "area_angstrom2": 84.0, "formula": "Ga56P56Pt75", "electron_barrier_eV": 1.38, "hole_barrier_eV": 0.85, "interface_energy_J_per_m2": -0.73, "rough_electron_barriers_at_the_semiconductors_upper_and_lower_faces_from_the_field_in_its_middle_eV": [1.23, 1.53], "k_mesh": [6, 2, 1], "largest_force_eV_per_angstrom": 0.089, "relaxation_settled": true, "thickest_mixed_layer_angstrom": 3.9, "contact_atoms": 75, "contact_atoms_over_3.6_angstrom_from_the_semiconductors": 23, "structure_from_the_learned_potential": {"lattice_angstrom": [[0.0, 5.45, 0.0], [-15.415, 0.0, 0.0], [-7.549, 2.205, 40.018]], "species": ["Pt", "Pt", "Pt", "Pt", "Pt", "Pt", "Pt", "Pt", "Pt", "Pt", "Pt", "Pt", "P", "Ga", "Ga", "Ga", "P", "Ga", "Pt", "Pt", "Pt", "Pt", "Pt", "Pt", "Pt", "Pt", "P", "Pt", "Pt", "P", "Pt", "Pt", "Pt", "Pt", "Ga", "Ga", "P", "Ga", "P", "Ga", "P", "P", "P", "P", "P", "Ga", "P", "Ga", "Ga", "Ga", "Ga", "Ga", "Ga", "Ga", "P", "P", "P", "P", "Ga", "P", "Ga", "P", "Ga", "P", "Ga", "P", "Ga", "P", "Ga", "P", "Ga", "P", "Ga", "P", "Ga", "P", "Ga", "P", "Ga", "P", "Ga", "P", "Ga", "P", "Ga", "P", "Ga", "P", "Ga", "P", "Ga", "P", "Ga", "P", "Ga", "P", "Ga", "P", "Ga", "P", "Ga", "P", "Ga", "P", "Ga", "P", "Ga", "P", "Ga", "P", "Ga", "P", "Ga", "P", "P", "P", "Ga", "Ga", "P", "P", "Ga", "Ga", "Ga", "Ga", "P", "P", "P", "Ga", "P", "Ga", "Pt", "Pt", "P", "Pt", "Pt", "Pt", "Pt", "Pt", "P", "Pt", "Pt", "Pt", "Pt", "Ga", "Ga", "Pt", "Pt", "Pt", "Ga", "Ga", "P", "P", "Pt", "Pt", "Pt", "Pt", "Pt", "Pt", "Pt", "Pt", "Pt", "Pt", "Pt", "Pt", "Pt", "Pt", "Pt", "Pt", "Pt", "Pt", "Pt", "Pt", "Pt", "Pt", "Pt", "Pt", "Pt", "Pt", "Pt", "Pt", "Pt", "Pt", "Pt", "Pt", "Pt", "Pt", "Pt"], "cartesian_positions_angstrom": [[-2.495, 3.739, -17.736], [-5.28, 5.356, -17.701], [-0.063, 5.893, -17.608], [-10.241, 5.833, -17.423], [-7.761, 4.347, -17.523], [-2.786, 0.971, -17.728], [-10.17, 3.107, -17.462], [-5.131, 2.621, -17.723], [-12.656, 4.351, -17.441], [0.227, 3.13, -17.606], [-12.857, 1.616, -17.522], [-7.648, 1.633, -17.297], [-14.358, 4.751, -16.011], [-1.482, 2.149, -15.986], [-11.309, 1.895, -15.619], [-4.045, 3.934, -15.794], [-6.644, 2.133, -15.231], [-8.783, 5.369, -15.37], [-1.739, 5.099, -15.394], [-4.501, 1.225, -15.388], [-11.164, 4.514, -15.102], [-6.378, 4.37, -15.108], [-8.942, 2.57, -14.859], [-15.158, 3.183, -14.602], [-13.478, 0.966, -14.71], [-2.722, 2.937, -13.858], [-2.849, 0.666, -13.657], [-7.337, 0.852, -13.288], [-11.577, 2.417, -13.1], [-11.578, 5.623, -13.141], [-0.566, 0.867, -13.057], [-9.426, 4.426, -12.791], [-4.809, 5.308, -12.95], [-13.599, 4.393, -12.646], [-9.237, 1.95, -12.114], [-13.99, 2.021, -12.052], [-7.378, 4.462, -11.708], [-5.969, 2.378, -11.7], [-0.198, 4.56, -11.567], [-1.625, 2.686, -11.527], [-11.484, 4.21, -11.453], [-3.924, 3.693, -11.588], [-9.553, 1.383, -9.742], [-13.511, 1.418, -9.713], [-1.956, 1.363, -9.593], [-3.867, 5.365, -9.739], [-5.765, 1.336, -9.576], [-7.655, 5.439, -9.56], [-11.54, 5.588, -9.529], [0.006, 5.513, -9.464], [-9.612, 2.745, -7.783], [-13.484, 2.771, -7.767], [-1.979, 2.723, -7.68], [-5.741, 2.719, -7.688], [-11.543, 4.116, -7.698], [-7.684, 4.058, -7.683], [-0.023, 4.063, -7.653], [-3.855, 4.116, -7.7], [-11.554, 0.015, -5.767], [-13.478, 1.384, -5.816], [-7.713, 0.005, -5.781], [-9.634, 1.381, -5.819], [-3.855, 0.008, -5.771], [-5.78, 1.36, -5.763], [0.013, 0.013, -5.764], [-1.925, 1.358, -5.762], [-9.634, 2.725, -3.854], [-11.561, 4.088, -3.854], [-5.781, 2.725, -3.854], [-7.708, 4.088, -3.854], [-1.927, 2.725, -3.854], [-3.854, 4.088, -3.854], [-13.488, 2.725, -3.854], [0.0, 4.088, -3.854], [-7.708, 0.0, -1.927], [-9.634, 1.362, -1.927], [-3.854, 0.0, -1.927], [-5.781, 1.362, -1.927], [0.0, 0.0, -1.927], [-1.927, 1.362, -1.927], [-11.561, 0.0, -1.927], [-13.488, 1.362, -1.927], [-5.781, 2.725, 0.0], [-7.708, 4.088, 0.0], [-1.927, 2.725, 0.0], [-3.854, 4.088, 0.0], [-13.488, 2.725, 0.0], [0.0, 4.088, 0.0], [-9.634, 2.725, 0.0], [-11.561, 4.088, 0.0], [-3.854, 0.0, 1.927], [-5.781, 1.362, 1.927], [0.0, 0.0, 1.927], [-1.927, 1.362, 1.927], [-11.561, 0.0, 1.927], [-13.488, 1.362, 1.927], [-7.708, 0.0, 1.927], [-9.634, 1.362, 1.927], [-1.927, 2.725, 3.854], [-3.854, 4.088, 3.854], [-13.488, 2.725, 3.854], [0.0, 4.088, 3.854], [-9.634, 2.725, 3.854], [-11.561, 4.088, 3.854], [-5.781, 2.725, 3.854], [-7.708, 4.088, 3.854], [0.006, -0.048, 5.828], [-1.891, 1.35, 5.76], [-11.566, 0.029, 5.732], [-13.508, 1.327, 5.765], [-7.718, -0.029, 5.833], [-9.626, 1.353, 5.815], [-3.857, 0.093, 5.671], [-5.82, 1.386, 5.806], [-3.808, 4.112, 7.46], [-11.598, 4.033, 7.557], [-5.769, 2.805, 7.709], [-1.898, 2.72, 7.661], [-15.379, 4.06, 7.806], [-7.754, 4.1, 7.847], [-9.666, 2.698, 7.755], [-13.507, 2.63, 7.706], [-3.712, 5.343, 9.392], [-11.782, 4.979, 9.635], [-5.069, 1.787, 9.71], [-1.976, 2.029, 9.941], [-13.199, 1.653, 9.927], [-8.021, 4.868, 10.146], [-9.979, 1.937, 10.043], [-15.407, 4.391, 10.229], [-3.706, 3.304, 10.887], [-15.298, 1.876, 10.911], [-8.195, 2.652, 11.11], [-11.751, 2.961, 11.128], [-2.01, 5.538, 11.183], [-6.567, 1.042, 11.286], [-10.129, 5.494, 11.389], [-13.434, 5.264, 11.494], [-5.109, 4.689, 12.116], [-0.315, 4.05, 12.821], [-4.33, 1.494, 12.897], [-13.584, 2.3, 13.105], [-8.741, 1.786, 13.234], [-0.433, 1.004, 13.325], [-11.312, 1.331, 13.457], [-3.088, 4.5, 13.441], [-6.444, 3.482, 13.528], [-11.436, 4.246, 13.53], [-8.921, 4.469, 13.55], [-6.507, 0.677, 13.92], [-3.206, 2.535, 14.618], [-14.499, 3.671, 14.755], [-1.974, 0.804, 15.361], [-9.999, 0.577, 15.525], [-12.252, 2.316, 15.641], [-14.829, 1.558, 15.645], [-12.95, 5.008, 15.671], [-9.794, 3.304, 15.671], [-4.747, 1.101, 15.709], [-7.426, 4.758, 15.802], [-1.324, 3.677, 15.581], [-4.707, 3.882, 15.691], [-7.35, 2.053, 15.811], [-5.593, 2.473, 17.941], [-5.559, 5.191, 17.947], [-8.274, 3.352, 18.011], [-10.829, 1.99, 17.92], [-8.252, 0.618, 17.986], [-10.941, 4.721, 17.781], [-13.594, 3.786, 17.979], [-0.642, 2.627, 17.966], [-13.45, 1.061, 17.955], [-0.578, 5.357, 17.749], [-3.035, 3.998, 17.825], [-3.027, 1.262, 17.946], [-6.542, 3.84, 20.135], [-6.45, 1.122, 20.148], [-9.2, 4.65, 20.126], [-11.822, 3.402, 20.044], [-9.142, 1.93, 20.137], [-11.785, 0.669, 20.077], [-14.47, 5.19, 20.184], [-1.52, 3.932, 20.26], [-14.458, 2.467, 20.184], [-1.487, 1.198, 20.227], [-3.959, 5.282, 20.246], [-3.976, 2.575, 20.198]]}, "structure_relaxed_in_r2scan": {"lattice_angstrom": [[0.0, 5.45, 0.0], [-15.415, 0.0, 0.0], [-7.638, 2.241, 40.068]], "species": ["Pt", "Pt", "Pt", "Pt", "Pt", "Pt", "Pt", "Pt", "Pt", "Pt", "Pt", "Pt", "P", "Ga", "Ga", "Ga", "P", "Ga", "Pt", "Pt", "Pt", "Pt", "Pt", "Pt", "Pt", "Pt", "P", "Pt", "Pt", "P", "Pt", "Pt", "Pt", "Pt", "Ga", "Ga", "P", "Ga", "P", "Ga", "P", "P", "P", "P", "P", "Ga", "P", "Ga", "Ga", "Ga", "Ga", "Ga", "Ga", "Ga", "P", "P", "P", "P", "Ga", "P", "Ga", "P", "Ga", "P", "Ga", "P", "Ga", "P", "Ga", "P", "Ga", "P", "Ga", "P", "Ga", "P", "Ga", "P", "Ga", "P", "Ga", "P", "Ga", "P", "Ga", "P", "Ga", "P", "Ga", "P", "Ga", "P", "Ga", "P", "Ga", "P", "Ga", "P", "Ga", "P", "Ga", "P", "Ga", "P", "Ga", "P", "Ga", "P", "Ga", "P", "Ga", "P", "Ga", "P", "P", "P", "Ga", "Ga", "P", "P", "Ga", "Ga", "Ga", "Ga", "P", "P", "P", "Ga", "P", "Ga", "Pt", "Pt", "P", "Pt", "Pt", "Pt", "Pt", "Pt", "P", "Pt", "Pt", "Pt", "Pt", "Ga", "Ga", "Pt", "Pt", "Pt", "Ga", "Ga", "P", "P", "Pt", "Pt", "Pt", "Pt", "Pt", "Pt", "Pt", "Pt", "Pt", "Pt", "Pt", "Pt", "Pt", "Pt", "Pt", "Pt", "Pt", "Pt", "Pt", "Pt", "Pt", "Pt", "Pt", "Pt", "Pt", "Pt", "Pt", "Pt", "Pt", "Pt", "Pt", "Pt", "Pt", "Pt", "Pt"], "cartesian_positions_angstrom": [[-2.503, 3.625, -17.789], [-5.212, 5.214, -17.778], [0.035, 5.937, -17.642], [-10.223, 5.844, -17.484], [-7.761, 4.361, -17.613], [-2.749, 0.866, -17.773], [-10.167, 3.106, -17.527], [-5.132, 2.489, -17.86], [-12.655, 4.395, -17.441], [0.245, 3.194, -17.626], [-12.801, 1.666, -17.546], [-7.637, 1.642, -17.241], [-14.356, 4.754, -15.992], [-1.378, 2.037, -16.052], [-11.274, 1.904, -15.64], [-4.082, 3.801, -15.858], [-6.623, 2.082, -15.188], [-8.777, 5.348, -15.411], [-1.746, 4.987, -15.476], [-4.534, 1.158, -15.5], [-11.134, 4.528, -15.145], [-6.426, 4.331, -15.221], [-8.915, 2.519, -14.817], [-15.159, 3.158, -14.606], [-13.449, 0.949, -14.7], [-2.689, 2.816, -13.982], [-2.807, 0.576, -13.747], [-7.195, 0.816, -13.23], [-11.588, 2.42, -13.143], [-11.631, 5.612, -13.179], [-0.595, 0.859, -13.061], [-9.443, 4.467, -12.828], [-4.672, 4.984, -13.202], [-13.634, 4.421, -12.626], [-9.207, 1.945, -12.18], [-13.985, 2.029, -12.065], [-7.453, 4.482, -11.66], [-6.05, 2.47, -11.644], [-0.252, 4.535, -11.564], [-1.731, 2.698, -11.557], [-11.479, 4.192, -11.483], [-3.956, 3.732, -11.454], [-9.576, 1.42, -9.775], [-13.528, 1.428, -9.722], [-1.967, 1.385, -9.588], [-3.884, 5.395, -9.671], [-5.796, 1.352, -9.551], [-7.699, 5.459, -9.537], [-11.551, 5.59, -9.548], [-0.012, 5.522, -9.478], [-9.629, 2.749, -7.786], [-13.493, 2.775, -7.767], [-1.978, 2.739, -7.674], [-5.753, 2.736, -7.672], [-11.554, 4.125, -7.711], [-7.7, 4.068, -7.673], [-0.027, 4.078, -7.658], [-3.863, 4.126, -7.67], [-11.56, 0.014, -5.772], [-13.482, 1.386, -5.817], [-7.723, 0.009, -5.775], [-9.643, 1.383, -5.821], [-3.858, 0.021, -5.755], [-5.79, 1.363, -5.759], [0.008, 0.015, -5.764], [-1.928, 1.364, -5.761], [-9.634, 2.725, -3.854], [-11.561, 4.088, -3.854], [-5.781, 2.725, -3.854], [-7.708, 4.088, -3.854], [-1.927, 2.725, -3.854], [-3.854, 4.088, -3.854], [-13.488, 2.725, -3.854], [0.0, 4.088, -3.854], [-7.708, 0.0, -1.927], [-9.634, 1.362, -1.927], [-3.854, 0.0, -1.927], [-5.781, 1.362, -1.927], [0.0, 0.0, -1.927], [-1.927, 1.362, -1.927], [-11.561, 0.0, -1.927], [-13.488, 1.362, -1.927], [-5.781, 2.725, 0.0], [-7.708, 4.088, 0.0], [-1.927, 2.725, 0.0], [-3.854, 4.088, 0.0], [-13.488, 2.725, 0.0], [0.0, 4.088, 0.0], [-9.634, 2.725, 0.0], [-11.561, 4.088, 0.0], [-3.854, 0.0, 1.927], [-5.781, 1.362, 1.927], [0.0, 0.0, 1.927], [-1.927, 1.362, 1.927], [-11.561, 0.0, 1.927], [-13.488, 1.362, 1.927], [-7.708, 0.0, 1.927], [-9.634, 1.362, 1.927], [-1.927, 2.725, 3.854], [-3.854, 4.088, 3.854], [-13.488, 2.725, 3.854], [0.0, 4.088, 3.854], [-9.634, 2.725, 3.854], [-11.561, 4.088, 3.854], [-5.781, 2.725, 3.854], [-7.708, 4.088, 3.854], [0.01, -0.05, 5.819], [-1.891, 1.344, 5.764], [-11.571, 0.015, 5.742], [-13.505, 1.327, 5.763], [-7.723, -0.032, 5.829], [-9.634, 1.343, 5.802], [-3.861, 0.082, 5.683], [-5.82, 1.379, 5.801], [-3.814, 4.093, 7.472], [-11.596, 4.024, 7.576], [-5.776, 2.787, 7.706], [-1.896, 2.717, 7.656], [-15.376, 4.065, 7.795], [-7.758, 4.093, 7.837], [-9.671, 2.678, 7.738], [-13.498, 2.623, 7.702], [-3.744, 5.322, 9.407], [-11.795, 4.92, 9.686], [-5.073, 1.789, 9.723], [-1.942, 2.044, 9.94], [-13.223, 1.608, 9.926], [-8.022, 4.822, 10.136], [-9.991, 1.906, 10.028], [-15.416, 4.4, 10.206], [-3.715, 3.287, 10.923], [-15.3, 1.962, 10.963], [-8.212, 2.602, 11.092], [-11.748, 2.899, 11.141], [-2.014, 5.549, 11.145], [-6.573, 1.007, 11.265], [-10.1, 5.471, 11.374], [-13.491, 5.269, 11.493], [-5.131, 4.651, 12.164], [-0.34, 4.116, 12.849], [-4.431, 1.495, 12.932], [-13.552, 2.458, 13.131], [-8.703, 1.816, 13.238], [-0.336, 1.073, 13.324], [-11.333, 1.31, 13.476], [-3.072, 4.565, 13.422], [-6.4, 3.469, 13.654], [-11.39, 4.249, 13.539], [-8.885, 4.48, 13.612], [-6.536, 0.614, 13.982], [-3.175, 2.572, 14.529], [-14.584, 3.719, 14.801], [-1.904, 0.922, 15.319], [-9.957, 0.574, 15.527], [-12.186, 2.316, 15.651], [-14.761, 1.603, 15.656], [-12.954, 4.965, 15.674], [-9.752, 3.314, 15.695], [-4.688, 1.133, 15.724], [-7.378, 4.691, 15.917], [-1.354, 3.769, 15.628], [-4.586, 3.91, 15.708], [-7.328, 1.977, 15.879], [-5.544, 2.547, 17.96], [-5.521, 5.265, 17.962], [-8.247, 3.246, 18.072], [-10.78, 1.985, 17.92], [-8.257, 0.517, 18.055], [-10.927, 4.725, 17.772], [-13.592, 3.841, 18.008], [-0.622, 2.67, 17.966], [-13.425, 1.134, 17.956], [-0.556, 5.417, 17.743], [-3.009, 4.014, 17.89], [-3.016, 1.277, 17.926], [-6.533, 3.949, 20.158], [-6.46, 1.232, 20.192], [-9.225, 4.525, 20.17], [-11.827, 3.364, 20.019], [-9.152, 1.817, 20.189], [-11.804, 0.636, 20.051], [-14.536, 5.264, 20.174], [-1.544, 3.976, 20.27], [-14.509, 2.537, 20.218], [-1.558, 1.244, 20.209], [-4.0, 5.337, 20.249], [-3.999, 2.621, 20.221]]}}], "notes_on_the_results": {"notes": ["in all of its cells the two crystals have mixed, so the interface isn't abrupt: the barrier there is that of the mixed layer found, and not of the contact's own crystal and face, and the interface energy includes the heat of that reaction, as far as this thin cell and short search let it go", "the search could add or remove atoms at the chemical potentials given, as if from a reservoir, and the interface energy includes what that gained; had the two crystals been their only source, with pure elements left over, the same cells would give −0.81 J/m², or less if those elements reacted in turn"]}, "run_times": ["structure search with the learned potential PET-MAD, 5 runs (87 to 226 atoms): 366 to 1,154 s each on 16 vCPUs (AMD EPYC, Intel Xeon).", "r²SCAN relaxation in our DFT code, 4 runs (87 to 187 atoms): 91 to 711 s each on 16 vCPUs (AMD EPYC, Intel Xeon).", "r²SCAN single point in our DFT code (139 atoms): 1,513 s on 16 vCPUs (Intel Xeon).", "r²SCAN single point in our DFT code, 2 runs (87 to 137 atoms): 112 to 941 s each on 16 vCPUs (Intel Xeon).", "r²SCAN single point in our DFT code (187 atoms): 129 s on 60 vCPUs (Intel Xeon)."]}